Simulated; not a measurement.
{"formula": "Ra2PtPuO6", "space_group": "Fm-3m", "property": "electric field gradients and quadrupole couplings", "method": {"name": "r²SCAN+U (U = 1 eV on Pu)", "program": "dft", "known_error": "In our tests on 74 crystals, none a known magnet or with a U, 83 quadrupole couplings lay typically 10% from the measured ones, but small ones can be far off, and in four salts with nearly degenerate d orbitals Fe's Mössbauer splittings were mostly 1.6 to 3 times too large."}, "notes": ["The gradients are for atoms at rest. Vzz is the tensor's principal value of largest size. A coupling is the size of eQVzz/h, for the isotope's tabulated quadrupole moment Q (Stone, IAEA, INDC(NDS)-0833, 2021).", "Spin–orbit coupling is left out, which can move the gradients at and beside Pt and Pu. In our tests it moved some heavy elements' by next to nothing, and Bi's in Bi₂Se₃ by over half.", "We haven't compared a gradient at Ra with measurement, so the known error doesn't cover it.", "The gradients are those of the magnetic state, whose order, uneven filling of the orbitals or slight distortion can give a site a gradient or an asymmetry that the structure's symmetry forbids. Where it makes a site's atoms differ, the largest is given. An NQR line leaves out the hyperfine field of that order, which would split it.", "The remaining notes are on the crystal's structure and ground state.", "Nearly all the compounds of Ra from which the hull is built are copies of like elements' compounds, so a missing competing phase is likelier than usual.", "r²SCAN+U can choose the wrong magnetic order, or give one to a crystal that really has none."], "caution": "The crystal's structure or ground state is in some doubt; see the notes after the results.", "values": {"sites": {"Ra": {"Vzz_1e21_V_per_m2": 0.37, "asymmetry": 0.0}, "Pt": {"Vzz_1e21_V_per_m2": null}, "Pu": {"Vzz_1e21_V_per_m2": null}, "O": {"Vzz_1e21_V_per_m2": 11.2, "asymmetry": 0.11, "Vzz_axis": "along ⟨100⟩ (along its bonds to Pt and Pu)", "isotope": "17O", "quadrupole_coupling_size_MHz": 6.96, "highest_NQR_line_MHz": 2.08}}}, "structure": {"cell": {"a": 8.503}, "sites": [["Ra", "8c", 0.25, 0.25, 0.25], ["Pt", "4a", 0, 0, 0], ["Pu", "4b", 0.5, 0.5, 0.5], ["O", "24e", 0.2397, 0, 0]], "relaxed_in": "r²SCAN+U (U = 1 eV on Pu)", "starting_structure": "a guess, made by putting other elements into another crystal's structure, with its cell estimated from like compounds, by learned potentials and a fit to DFT's volumes"}, "ground_state": {"method": "r²SCAN+U", "program": "dft", "energy_above_hull_meV_per_atom": 0, "magnetic_order": "ferromagnetic", "kind_of_order_is_decided_in_this_method": false}, "notes_on_the_results": {"notes": ["In 10²¹ V/m², Vzz comes out as −0.15 (asymmetry 0.00) at Pt. That isn't given as a value, since it's what is left of large parts that cancel, on which our codes have disagreed.", "In 10²¹ V/m², Vzz comes out as −7.93 (asymmetry 0.00) at Pu. That isn't given as a value, since the f shell may be partly filled, and this calculation can't be relied on for which of its orbitals are filled.", "Among the atoms of O, Vzz lies along 3 different directions.", "By Löwdin's projections, O's p orbital along the axis of Vzz holds 1.46 electrons, and the two across it 1.72 each on average. These counts move charge from anions to cations, so they compare only between sites with like neighbours, and to about 0.03 electron. In our tests such counts followed large changes of a gradient, but not always those of about 10%.", "The remaining notes are on the crystal's structure and ground state.", "The ground state's moments on plutonium are the spins alone, without the orbital moments that spin–orbit coupling brings. The real moments on plutonium, and their order, may be quite different, or they may vanish.", "The magnetic order is undecided, since the lowest states are too close to rank with confidence.", "The gap depends on the order: in r²SCAN+U and on the same k-points, another state, with opposed spins and no net moment, has a gap that is 0.07 eV wider.", "An order of the f orbitals shifts atoms by up to 0.02 Å, which is averaged out in the structure that is given.", "The electrons with a U may settle in several states, and this is the lowest that a search found in this cell."]}, "run_times": {"this_property": ["r²SCAN+U single point with electric field gradients (10 atoms, 8×8×8 k-mesh, spin-polarised): 15 s on 16 vCPUs (Intel Xeon).", "r²SCAN+U single point (10 atoms, 8×8×8 k-mesh, spin-polarised): 27 s on 16 vCPUs (Intel Xeon).", "Together these used 11 vCPU-minutes."]}}